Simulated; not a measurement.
{"formula": "Th4Sb2AsP", "space_group": "P2/m", "property": "optical response and colour of a metal", "method": {"name": "r²SCAN+rVV10", "program": "dft", "known_error": "In our tests on 21 metals, its reflectance near 633 nm missed the measured one by 4 percentage points in the median, but by 19 to 28 in copper, TiN and AuAl₂, and in an earlier test by 38 in VN."}, "notes": ["The spectrum is that of independent particles, without local fields or spin–orbit coupling. The free electrons' damping isn't calculated, but taken as 0.1 eV. The transitions between bands are smeared by 0.1 eV, and their lifetimes, which would smooth peaks and dips, are left out.", "A reflectance is a flat surface's at normal incidence, and the colour is that of its mirror reflection in daylight. They and ε are means over polarisations. The film is free-standing and has that mean ε, and the sunlight is AM1.5G. The sphere is far smaller than the wavelength, and a value for a range is a mean over photon energy. The dip is the lowest clear local minimum from 390 to 750 nm, and its place is only rough.", "The lowest plasmon is taken as the first energy at which ε₁ rises through zero with an ε₂ under 2, or under 5 if that zero is sharp. The strongest peak of energy loss can lie far higher. Over 8 eV ε₁ often grazes zero, so the plasmon can be many eV wide, and another zero could have counted. Its energy hasn't been tested against measurement."], "values": {"unscreened_plasma_energy_of_free_electrons_eV": 2.68, "least_unscreened_plasma_energy_over_polarisations_eV": 1.75, "polarisation_of_plasmon_and_onset": "in the direction in which the crystal conducts best", "lowest_plasmon_eV": 15.56, "interband_onset_eV": null, "reflectance_percent": {"450 nm": 35, "550 nm": 32, "633 nm": 27, "650 nm": 28}, "permittivity_at_633_nm": {"ε1": 4.7, "ε2": 6.1}, "dip_in_reflectance": {"wavelength_nm": 620, "reflectance_percent": 27}, "interband_ε2": {"0.5 eV": 66, "0.75 eV": 22, "1 eV": 30, "1.25 eV": 15, "1.5 eV": 8.3, "2 eV": 6.0, "3 eV": 11, "5 eV": 7.9}, "colour_CIELAB": {"L*": 63, "a*": -5, "b*": -6, "C*": 7}, "sunlight_absorbed_by_an_opaque_piece_percent": 54, "daylight_through_a_10_nm_film_percent": 48, "width_of_hyperbolic_range_eV": 0.28, "absorption_of_a_small_sphere_in_water_um2_per_um3": {"400 to 700 nm": 12, "700 to 1350 nm": 12}, "mean_interband_ε2_from_800_to_2500_nm": 24}, "structure": {"cell": {"a": 7.474, "b": 4.307, "c": 7.6, "beta": 109.09}, "sites": [["Th", "2m", 0.247, 0, 0.7216], ["Th", "2n", 0.2667, 0.5, 0.2819], ["Sb", "1a", 0, 0, 0], ["Sb", "1e", 0.5, 0.5, 0], ["As", "1f", 0, 0.5, 0.5], ["P", "1g", 0.5, 0, 0.5]], "relaxed_in": "r²SCAN+rVV10", "starting_structure": "a calculated one from the Alexandria database"}, "ground_state": {"method": "r²SCAN+rVV10", "program": "dft", "energy_above_hull_meV_per_atom": 0, "magnetic_order": "none"}, "notes_on_the_results": {"notes": ["The free electrons' plasma energy is 2.68 eV (3.1 along b, 3.0 along a and 1.7 perpendicular to the ab plane). The plasmon is given for light polarised in the direction in which the crystal conducts best. That polarisation's ε₁ first rises through zero at 1.56 eV, but with an ε₂ of 5.7 that is too damped to count as a plasmon. The lowest zero that is sharp, or has little loss, is the plasmon at 15.56 eV.", "Up to 8 eV, the mean ε₂ of the transitions between bands has local peaks of 13 at 3.7 eV and 11 at 5.8 eV. For light polarised in the direction in which the crystal conducts best, the ε₂ of the transitions between bands is already over 1 at 0.3 eV, the lowest energy that is looked at, so no onset is given. A clear window, in which it stays under 1 just above the plasmon, is looked for only where the plasmon lies under 5 eV.", "Between 0.5 and 5 eV, a small sphere of it in water absorbs with its most prominent peak at 1.49 eV, where its cross-section for each volume is 20 μm² per μm³ and ε is −1.4 + 5.9i for the polarisation that absorbs most. By 5 eV that cross-section has risen further, to 59. The sphere's plasmon needs ε₁ near −3.5 and a small ε₂.", "From 0.62 eV to 0.90 eV the crystal is hyperbolic: ε₁ is negative for one polarisation and positive for another, and in both larger in size than ε₂. The loss matters least at 0.76 eV, where ε is −35 + 27i along b and 39 + 16i perpendicular to the ab plane. Its lower end is set by the negative ε₁, and just beyond it ε is −56 + 57i along b. Its upper end is set by the positive ε₁, and just beyond it ε is 43 + 43i perpendicular to the ab plane."]}, "run_times": {"this_property": ["r²SCAN+rVV10 single point with independent-particle optics (8 atoms, 250 k-points, 161 bands, k·p interpolation between the k-points): 32 s on 16 vCPUs (AMD EPYC)."]}}